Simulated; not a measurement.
{"material": "amorphous As₂₉Ge₁₀In₉Se₅₂", "family": "infrared chalcogenide glasses", "design": {"base": "Se", "second": "In", "second_percent": 9, "third": "Ge", "third_percent": 10, "fourth": "As", "fourth_percent": 29}, "nominal_atomic_percent": {"As": 29.0, "Ge": 10.0, "In": 9.0, "Se": 52.0}, "method": "A learned potential (a NEP) cooled 6 melts of about 100 atoms (starting temperature 1200 K) at 0.7 K/ps, under 0.3 GPa, and another, PET-MAD, annealed them. r²SCAN+rVV10 then relaxed each glass's atoms and volume at 0 K. The melts were cooled under a load, which was chosen to bring six trial glasses near their measured densities. So fast a quench leaves more disorder than a real glass has, and the composition may really crystallise or unmix. The cells were relaxed in r²SCAN+rVV10 at one k-point, without spin, first by VASP and then more tightly by our DFT code, which moved a cell's atoms by up to 0.17 Å. The density, the neighbours, the spectrum and HSE06's levels are our DFT code's, of the cells as it left them. The moduli, the formation energy and any dielectric constant are VASP's, of the cells as VASP had left them. A cell counts as relaxed if no force is over 0.15 eV/Å. A learned potential proposes how the ions follow a strain or a field, and directions in which it slides are pinned. That can leave one cell's modulus a fifth too high. The moduli are Voigt's averages, an upper bound. Neighbours are counted within 0.4 Å of the sum of their covalent radii but not across four-membered rings, and their means are over the atoms. The mean bond length averages each kind of bond's median. The formation energy is from the elements' crystals and molecules, whose runs had their own cutoff and k-meshes, with no correction. The electrons' responses are plain r²SCAN's. The spectrum is our DFT code's, of independent electrons on a 2×2×2 mesh, with the empty bands raised by HSE06's shift. Tauc's line is fitted where α is 100,000 to 400,000 per cm. The index is at 1550 nm, from that spectrum alone. The index leaves out the defects' absorption, below the Tauc gap or under 0.25 eV in r²SCAN. From that cut up to the foot of the range of Tauc's fit, or to 0.2 eV above the cut if that is higher, ε₂ is capped by a curve of Tauc's form, (1 − cut/E)², which is scaled to meet the spectrum there, so that ε₂ falls to zero with no step. That shape is a choice. The index's standard error holds the cut and the cap still. A nearly gapless cell's index can be a fifth from the others'. The gap between a cell's HSE06 levels is left out where its gap at Γ in r²SCAN+rVV10 is under 0.25 eV, as such a cell may have a lower state with spin. In plain r²SCAN the mean gap of the cells whose HSE06 gaps are given is 0.94 eV at Γ, but 0.86 eV on the spectrum's mesh, so a gap at Γ can overstate a cell's band gap.", "check_against_measurements": {"summary": "Against measurements on chalcogenide films and glasses, this method's mean error, and its root-mean-square error in a change, were: density 3% low and 4% (32 cases, and 1 with no value); Young's modulus 14% low and 20% (32 cases); index 7% high and 11% (18 cases); dielectric constant κ 4% high and 24% (8 cases, and 2 with no value); Tauc gap 22% low and 29% (27 cases). Over amorphous materials of all sorts, they were 1% high and 2% for 50 bond lengths, and 1% high and 13% for 53 coordination numbers. Between like materials the Tauc gap did no better than predicting no change. There were too few cases to judge dielectric constant κ. No formation energy or thermal conductivity was compared. The check didn't have the cap on the spectrum, or our DFT code's relaxation, spectra and levels, so the errors with those are untested.", "properties": {"density": {"bar": "met", "least_change_taken_as_resolved": "10%"}, "Young's modulus": {"bar": "missed, with an error in a change of 20%, against a bar of 13% and 44% for predicting no change", "least_change_taken_as_resolved": "22%"}, "refractive index": {"bar": "missed, with an error in a change of 11%, against a bar of 3.5% and 22% for predicting no change", "least_change_taken_as_resolved": "13%"}, "mean bond length": {"bar": "missed, with an error in a change of 2.7% among films, against a bar of 2% and 22% for predicting no change", "least_change_taken_as_resolved": "4%"}, "mean coordination number": {"bar": "missed, with an error in a change of 13% (15% among films), against a bar of 10% and 69% for predicting no change", "least_change_taken_as_resolved": "17%"}}, "failed": {"Tauc gap, between like materials": "an error in a change of 29%, against a bar of 9% and 24% for predicting no change"}}, "density_g_per_cm3": {"mean": 4.689, "standard_error": 0.039, "cells": 6}, "youngs_modulus_gpa": null, "refractive_index": {"mean": 2.877, "standard_error": 0.028, "cells": 6}, "static_dielectric_constant": {"mean": 12.963, "standard_error": 0.353, "cells": 3}, "tauc_gap_ev": {"mean": 1.403, "standard_error": 0.043, "cells": 6}, "mean_coordination": {"mean": 2.823, "standard_error": 0.021, "cells": 6}, "mean_bond_length_angstrom": {"mean": 2.491, "standard_error": 0.003, "cells": 6}, "formation_energy_ev_per_atom": {"mean": -0.169, "standard_error": 0.004, "cells": 6}, "reuss_lower_bound_on_youngs_modulus_gpa": null, "neighbours": {"As": {"As": {"number": 1.276, "median_distance_angstrom": 2.507}, "Ge": {"number": 0.167, "median_distance_angstrom": 2.464}, "In": {"number": 0.034, "median_distance_angstrom": 2.657}, "Se": {"number": 1.569, "median_distance_angstrom": 2.419}}, "Ge": {"As": {"number": 0.483, "median_distance_angstrom": 2.464}, "Ge": {"number": 0.1, "median_distance_angstrom": 2.484}, "Se": {"number": 3.333, "median_distance_angstrom": 2.381}}, "In": {"As": {"number": 0.111, "median_distance_angstrom": 2.657}, "Se": {"number": 4.148, "median_distance_angstrom": 2.667}}, "Se": {"As": {"number": 0.875, "median_distance_angstrom": 2.419}, "Ge": {"number": 0.641, "median_distance_angstrom": 2.381}, "In": {"number": 0.718, "median_distance_angstrom": 2.667}}}, "spectrum": {"note": "Near and below the gap it includes the defect states that so fast a quench leaves. There one cell's transition can dominate, and so coarse a mesh can exaggerate it.", "photon_energy_ev": [0.4, 0.9, 1.4, 1.9, 2.4, 2.9, 3.4, 3.9, 4.4], "epsilon_2": [0.0, 0.296, 0.596, 1.974, 4.464, 6.733, 8.476, 9.428, 9.885]}, "each_cells_hse06_gap_between_levels_at_gamma_ev": [null, 1.5, 1.231, 1.039, 1.306, 1.587], "hse06_shift_of_the_spectrum_ev": 0.441, "each_cells_refractive_index": [2.832, 2.88, 2.794, 2.911, 2.856, 2.987], "notes_on_the_results": {"why_null": "Values of youngs_modulus_gpa and reuss_lower_bound_on_youngs_modulus_gpa that aren't known to be sound are left out.", "remarks": ["Cell 1 gave no response to a field. As VASP had left it, its gap in r²SCAN is under 0.25 eV, which is too narrow for a finite field.", "Cell 3 gave no elastic constants. They came out unstable, which this method's noise can cause.", "HSE06's highest filled and lowest empty levels at Γ may be a defect's.", "HSE06's shift is how much further apart it puts the six levels on each side of the gap, on average, than r²SCAN does.", "Tauc's line is fitted to the cells' mean r²SCAN spectrum of independent electrons, raised by HSE06's shift, where α is 100,000 to 400,000 cm⁻¹.", "The cells that have a spectrum have a mean density of 4.689 g/cm³.", "The index depends on the place and the shape of its cut. With a linear ramp from 0.2 eV below the cut to 0.2 eV above it, in place of the cap, it would be 2.900."]}, "run_times": ["melt and quench on a learned NEP in LAMMPS, and an anneal on PET-MAD-S 1.6, 6 runs (100 atoms): 841 to 880 s each on 4 vCPUs (AMD EPYC).", "r²SCAN+rVV10 relaxation in our DFT code, 6 runs (100 atoms): 75 to 138 s each on 8 vCPUs (AMD EPYC).", "r²SCAN optical spectrum and HSE06 levels in our DFT code, 6 runs (100 atoms): 114 to 283 s each on 16 vCPUs (AMD EPYC, Intel Xeon)."]}